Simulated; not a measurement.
{"formula": "Li2AgOsCl8", "space_group": "P-1", "property": "refractive index and optical absorption", "method": {"name": "r²SCAN+rVV10 by independent particles, moved to HSE06's gap, without excitons, local fields, phonons or spin–orbit coupling", "program": "dft", "known_error": "We have no test on magnets, and in our tests on 54 other crystals with direct gaps over 1.2 eV, it missed the refractive index measured below the gap by 3% on average."}, "notes": ["Spin–orbit coupling, which is left out, may change the gap and this spectrum.", "The onsets share the error of HSE06's gap. In our one test on a magnet of a 4d or 5d metal HSE06's gap was about 2 eV wider than the measured one, and in 44 magnetic insulators of 3d metals it missed by 0.7 eV on average.", "The remaining notes are on the crystal's structure and ground state.", "Without a U, the gap in r²SCAN+rVV10 of a compound with moments on an open d shell can be several times too narrow.", "The magnetic orders were compared without spin–orbit coupling, which is strong on Os, and can change which is lowest.", "r²SCAN+rVV10 can choose the wrong magnetic order, or give one to a crystal that really has none."], "caution": "Some of these results are doubtful; see the notes after them.", "structure": {"cell": {"a": 6.087, "b": 6.198, "c": 7.961, "alpha": 68.82, "beta": 87.77, "gamma": 74.4}, "sites": [["Li", "2i", 0.451, 0.3219, 0.1838], ["Ag", "1a", 0, 0, 0], ["Os", "1b", 0, 0, 0.5], ["Cl", "2i", 0.0664, 0.2743, 0.2232], ["Cl", "2i", 0.1118, 0.2068, 0.6542], ["Cl", "2i", 0.3695, 0.7651, 0.5241], ["Cl", "2i", 0.3934, 0.7419, 0.0721]], "relaxed_in": "r²SCAN+rVV10", "starting_structure": "a calculated one from the Alexandria database"}, "values": {"refractive_index_at_long_wavelengths": 2.91, "electronic_permittivity": 8.45, "refractive_index_at_589_nm": 1.98, "refractive_index_at_589_nm_by_polarisation": {"at 4° from c": 1.41, "at 35° from b": 2.04, "at 45° from a": 2.37}, "birefringence_at_long_wavelengths": 1.559, "birefringence_at_589_nm": 0.954, "abbe_number": null, "onset_of_direct_absorption_at_1_per_μm_eV": 0.81, "onset_above_band_gap_eV": 0.06, "onset_of_direct_absorption_at_10_per_μm_eV": 0.88, "direct_absorption_at_589_nm_per_μm": 10, "efficiency_of_an_ideal_solar_cell_0.5_μm_thick_by_direct_absorption_percent": 22.7}, "ground_state": {"method": "r²SCAN+rVV10", "program": "dft", "energy_above_hull_meV_per_atom": 42, "magnetic_order": "antiferromagnetic"}, "notes_on_the_results": {"notes": ["Every transition is moved up by 0.50 eV, which makes the least direct gap 0.81 eV, as in HSE06. The band gap in HSE06 is 0.75 eV, and without phonons nothing is absorbed between the two.", "The transition across r²SCAN+rVV10's least direct gap is weak: its Kane energy 2|p|²/m is 0.06 eV, as a mean over polarisations. No transition at that point up to 3.0 eV higher has a mean Kane energy of 1 eV. But absorption is strong just above that gap, so the transition across the least direct gap doesn't describe the edge.", "The polarisations' onsets lie close together: their spread, from where one reaches 1 per μm to where all do, is 0.07 eV.", "Up to 8 eV, the mean ε₂, smoothed by 0.1 eV, has peaks of 19 at 1.0 eV, 2.9 at 2.9 eV, 2.2 at 5.5 eV and 3.5 at 7.6 eV.", "Light of 589 nm lies above the direct gap, so the index there is the real part of a complex one, which we haven't tested and which can change fast with the wavelength. The mean index rises by 0.0256 from 656 to 486 nm, for an Abbe number of 38.0, which doesn't count, since the crystal absorbs at or near those wavelengths.", "Sunlight (AM1.5G) offers 57.4 mA/cm² above the band gap of 0.75 eV, of which a film 500 nm thick on a mirror, with no reflection at its front, absorbs 52.1 by direct transitions. With only the radiative loss of a perfect absorber with that gap, a film's efficiency would be 22.7%. That is as uncertain as the absorption near the edge.", "The shift exceeds the gap that it corrects, so the strength of the absorption near the edge is uncertain. Where that absorption is strong, the index is uncertain too, even at long wavelengths. In a magnet one shift for all transitions is crude, and those within an ion's own shell, which colour many such crystals, are missing. If p, d or f levels of Os form a band edge, spin–orbit coupling mixes them, which can brighten a weak or forbidden transition, though not one that parity forbids."]}, "run_times": {"this_property": ["HSE06 single point with band energies, 3 runs (24 atoms, 18 k-points, bands at 7 k-points, spin-polarised): 83 to 96 s each on 32 vCPUs (Intel Xeon), summing to 4.5 min.", "PBEsol+U single point, 6 runs (24 atoms, 8 k-points, spin-polarised): 27 to 33 s each on 4 vCPUs (Intel Xeon), summing to 3.2 min.", "PBEsol+U search for the lowest filling of the orbitals (24 atoms, 8 k-points, spin-polarised, light settings): 54 s on 4 vCPUs (Intel Xeon).", "r²SCAN+rVV10 single point with independent-particle optics (24 atoms, 168 k-points, 42-point k-mesh for the optics, 208 bands, k·p interpolation between the k-points, spin-polarised): 1.9 min on 16 vCPUs (AMD EPYC).", "r²SCAN+rVV10 single point with independent-particle optics (24 atoms, 168 k-points, 1 k-point for the optics, 40 empty bands, spin-polarised): 2.0 min on 16 vCPUs (Intel Xeon).", "Together these used 3.7 vCPU-hours."]}}